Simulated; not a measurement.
{"formula": "Ta5Nb5Mo2", "space_group": "C2/m", "property": "relaxed structure and formation energy", "method": {"name": "r²SCAN", "program": "dft", "known_error": "On alloys and other crystals with few anions or none in our tests, it missed measured formation enthalpies by 0.05 eV per atom and volumes by 1.5% on average. Its competing phases and elements may have used any of our builds. Put on one zero, their energies agreed within 0.13 meV per atom in nine of ten, but about one magnetic run in fifty ended in another state."}, "notes": ["A learned potential took the relaxation's first steps, and DFT finished it. No distortion of lower symmetry was looked for, except any that an order of spins or orbitals brings, so the crystal may be unstable against one.", "The values with spin–orbit coupling rest on a further run, with no atom moved. All the others leave it out.", "The hull is built from a list of measured and predicted phases of these elements, in the same method. Most of those were relaxed by a learned potential and then loosely by DFT, which in a few left the potential's cell as it was.", "In our tests the cohesive energies of 22 transition metals missed by 0.4 eV per atom on average, and a compound carries its elements' errors in proportion.", "The states at the Fermi level are averaged over about 0.1 eV.", "A label such as Ta1 counts that element's sites, in the structure's order.", "The formation energy is relative to bcc Ta, bcc Nb and bcc Mo.", "Our list of phases has no other structure of this formula, so none was compared."], "values": {"formation_energy_eV_per_atom": -0.051, "energy_above_hull_meV_per_atom": 31, "cohesive_energy_eV_per_atom": 6.98, "band_gap_eV": 0.0, "states_at_fermi_level_per_eV_per_atom": 1.12, "unenhanced_sommerfeld_coefficient_mJ_per_K2_per_mol_of_atoms": 2.63, "density_g_per_cm3": 12.3, "volume_Å3_per_atom": 17.56, "magnetic_order": "none", "formation_energy_with_spin_orbit_eV_per_atom": -0.054, "band_gap_with_spin_orbit_eV": 0.0, "states_at_fermi_level_with_spin_orbit_per_eV_per_atom": 1.13, "dimensions_of_bonding": 3, "is_polar": false, "nearest_neighbours_Å": {"Ta–Mo": 2.76, "Nb–Mo": 2.78, "Nb–Nb": 2.8, "Ta–Ta": 2.85}, "neighbours": {"Ta1": "4 Ta (2 at 2.85 and 2 at 2.87 Å), 8 Nb (4 at 2.89 and 4 at 3.23 Å) and 2 Mo at 3.28 Å", "Ta2": "2 Mo at 2.76 and 2.86 Å, 7 Nb (5 at 2.82 to 2.88 and 2 at 3.32 Å) and 5 Ta at 2.87 to 3.35 Å", "Ta3": "3 Mo (1 at 2.78 and 2 at 2.83 Å), 7 Nb at 2.84 to 3.24 Å and 4 Ta (1 at 2.85, 2 at 3.25 and 1 at 3.35 Å)", "Nb1": "4 Nb (2 at 2.80 and 2 at 3.26 Å), 6 Ta (4 at 2.82 and 2 at 2.84 Å) and 4 Mo at 3.27 Å", "Nb2": "5 Nb (2 at 2.80 to 2.85 and 3 at 3.26 to 3.35 Å), 8 Ta (6 at 2.86 to 2.88 and 2 at 3.23 Å) and 1 Mo at 3.31 Å", "Nb3": "3 Mo (1 at 2.78 and 2 at 2.80 Å), 4 Nb (2 at 2.80, 1 at 2.85 and 1 at 3.42 Å) and 7 Ta at 2.89 to 3.32 Å", "Mo": "6 Ta (5 at 2.76 to 2.86 and 1 at 3.28 Å), 6 Nb (3 at 2.78 to 2.80 and 3 at 3.27 to 3.31 Å) and 2 Mo at 3.27 Å"}, "lowest_mixture_of_other_formulas": [{"formula": "Ta5Mo2", "space_group": "C2/m", "share_of_atoms": 0.583, "formation_energy_eV_per_atom": -0.141, "structure_is_from": "Alexandria"}, {"formula": "Nb", "share_of_atoms": 0.417}], "energy_above_that_mixture_meV_per_atom": 31}, "structure": {"cell": {"a": 13.818, "b": 4.648, "c": 7.974, "beta": 124.62}, "sites": [["Ta", "2a", 0, 0, 0], ["Ta", "4i", 0.0847, 0, 0.7444], ["Ta", "4i", 0.2502, 0, 0.2546], ["Nb", "2d", 0, 0.5, 0.5], ["Nb", "4i", 0.3382, 0, 0.0031], ["Nb", "4i", 0.4112, 0, 0.7396], ["Mo", "4i", 0.1665, 0, 0.4991]], "relaxed_in": "r²SCAN", "before_relaxation": {"source": "a calculated one from the Alexandria database", "space_group": "C2/m", "cell": {"a": 13.873, "b": 4.659, "c": 8.005, "beta": 124.43}, "sites": [["Ta", "2a", 0, 0, 0], ["Ta", "4i", 0.0844, 0, 0.7446], ["Ta", "4i", 0.2498, 0, 0.2546], ["Nb", "2d", 0, 0.5, 0.5], ["Nb", "4i", 0.3371, 0, 0.0027], ["Nb", "4i", 0.4118, 0, 0.7405], ["Mo", "4i", 0.1667, 0, 0.4996]]}}, "notes_on_the_results": {"notes": ["The relaxed crystal is itself among the listed phases, one from Alexandria.", "No lower state came from starting with parallel or opposed spins."]}, "run_times": {"relaxation_and_ground_state": ["The learned potential PET-MAD, first guess at the structure, which DFT may not use (12 atoms): 11 s on 4 vCPUs (AMD EPYC).", "r²SCAN single point, 2 runs (12 atoms): 18 s (45 k-points, spin-polarised) and 19 s (189 k-points, light settings) on 4 vCPUs.", "r²SCAN single point, 12 runs (12 atoms): from 11 s (189 k-points, spin-polarised, light settings) to 16 s (480 k-points) on 16 vCPUs (AMD EPYC), summing to 2.6 min.", "r²SCAN relaxation, 2 runs (12 atoms): 21 s (192 k-points, 8 steps) and 32 s (480 k-points, 6 steps) on 16 vCPUs (AMD EPYC).", "r²SCAN single point with band energies (12 atoms, 240 k-points, bands at 298 k-points): 22 s on 16 vCPUs (AMD EPYC).", "r²SCAN single point with density of states (12 atoms, 108 k-points, 864-point k-mesh for the density of states): 12 s on 16 vCPUs (AMD EPYC).", "r²SCAN+SOC single point with density of states (12 atoms, 108 k-points, 864-point k-mesh for the density of states): 44 s on 16 vCPUs (AMD EPYC).", "Together these used 80 vCPU-minutes."]}}